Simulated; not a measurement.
{"formula": "AuSeO3", "space_group": "P-1", "property": "Mössbauer parameters", "of": {"nucleus": "197Au"}, "method": {"name": "r²SCAN+rVV10", "program": "dft", "known_error": "Those of linear gold(I) were 11 to 38% too small, and those of square-planar gold(III) up to 1.9 mm/s off, most of all where the measured one is near zero."}, "notes": ["Spin–orbit coupling is left out, which can move the gradients at and beside Au. In our tests it moved some heavy elements' by next to nothing, and Bi's in Bi₂Se₃ by over half.", "Where the asymmetry is near 1, the signs and Vzz's axis say little.", "The remaining notes are on the crystal's structure and ground state.", "In our tests on compounds of Rh, Ir, Pd, Pt or Au with oxygen or a halogen, the gap in r²SCAN+rVV10 was typically 30 to 50% narrower than HSE06's, which may itself be too wide.", "With spin–orbit coupling a gap in r²SCAN+rVV10 is usually too narrow, so it needn't be nearer the real one than the gap without."], "caution": "The crystal's structure or ground state is in some doubt; see the notes after the results.", "structure": {"cell": {"a": 4.481, "b": 4.754, "c": 7.35, "alpha": 80.81, "beta": 79.92, "gamma": 87.64}, "sites": [["Au", "1a", 0, 0, 0], ["Au", "1b", 0, 0, 0.5], ["Se", "2i", 0.4573, 0.6063, 0.2477], ["O", "2i", 0.1781, 0.6284, 0.1081], ["O", "2i", 0.265, 0.663, 0.4571], ["O", "2i", 0.3893, 0.0554, 0.8208]], "relaxed_in": "r²SCAN+rVV10", "starting_structure": "a calculated one from the Alexandria database"}, "values": {"sites": {"Au1": {"isomer_shift_mm_per_s": null, "quadrupole_splitting_mm_per_s": 0.75, "Vzz_1e21_V_per_m2": 6.29, "asymmetry": 0.89, "Vzz_axis": "at 77° to its shortest bond (to O)"}, "Au2": {"isomer_shift_mm_per_s": null, "quadrupole_splitting_mm_per_s": -4.31, "Vzz_1e21_V_per_m2": -39.0, "asymmetry": 0.51, "Vzz_axis": "towards a neighbouring O"}}}, "ground_state": {"method": "r²SCAN+rVV10", "program": "dft", "energy_above_hull_meV_per_atom": 33, "magnetic_order": "none"}, "notes_on_the_results": {"notes": ["The parameters are for atoms at rest. Velocities are for the γ ray of 77.3 keV. The splitting has the sign of eQVzz, for the ground level's tabulated quadrupole moment Q of +547 mb (Stone, IAEA, INDC(NDS)-0833, 2021). A site's number counts its element's sites in the structure's order.", "At Au1 the isomer shift comes out as +0.27 mm/s.", "At Au2 the isomer shift comes out as +1.07 mm/s.", "By Löwdin's projections in the DFT code, Au1's d orbitals hold 8.99 electrons, and dxy + dx²−y² − (dxz + dyz)/2 − dz² is −0.44, with z along the axis of Vzz; Au2's d orbitals hold 9.55 electrons, and dxy + dx²−y² − (dxz + dyz)/2 − dz² is +0.40, with z along the axis of Vzz. These counts move charge from anions to cations, so they compare only between sites with like neighbours, and to about 0.03 electron. A positive imbalance makes Vzz more positive, but uneven p orbitals, which aren't counted, often outweigh it.", "The isomer shift is against a source in Pt, from the density at the nucleus by a straight line that is fitted to the measured shifts of 12 sites. It misses those by nearly a fifth of their range, so the shift isn't given as a value.", "The remaining notes are on the crystal's structure and ground state.", "The crystal's relaxation moved far from the starting structure.", "Learned potentials relaxed some other structures of this formula and put them higher, and DFT didn't calculate them, so one may still be lower."]}, "run_times": {"this_property": ["r²SCAN+rVV10 single point with electric field gradients (10 atoms, 280 k-points): 50 s on 4 vCPUs (Intel Xeon).", "r²SCAN+rVV10 single point (10 atoms, 280 k-points): 14 s on 16 vCPUs (AMD EPYC).", "Together these used 7.1 vCPU-minutes."]}}